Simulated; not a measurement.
{"formula": "RbPbPS4", "space_group": "P2_12_12_1", "property": "Bader charges", "method": {"name": "r²SCAN+rVV10, with Bader's analysis of the density", "program": "our DFT code", "known_error": "In our tests on over 100 crystals, our DFT code's and VASP's mean charges of an element differed by 0.01 e in the median, and by about 0.3 e at most, in perchlorates, where our DFT code's match a calculation with all the electrons."}, "notes": ["A Bader charge is not an oxidation state: in a salt it's usually smaller, and in an alloy it also counts how the atoms share the space.", "Our own script averages the atoms' charges, and gives any maximum of the density on a bond between two like atoms of a non-metal or metalloid to those atoms.", "The values leave out spin–orbit coupling.", "The remaining notes are on the crystal's structure and ground state.", "The gap in r²SCAN+rVV10 is typically 20 to 30% too narrow, by our tests.", "With spin–orbit coupling a gap in r²SCAN+rVV10 is usually too narrow, so it needn't be nearer the real one than the gap without."], "structure": {"cell": {"a": 6.435, "b": 6.712, "c": 17.191}, "sites": [["Rb", "4a", 0.0114, 0.0045, 0.0423], ["Pb", "4a", 0.2117, 0.5262, 0.7302], ["P", "4a", 0.2191, 0.0114, 0.3476], ["S", "4a", 0.0438, 0.5062, 0.0866], ["S", "4a", 0.098, 0.7502, 0.8745], ["S", "4a", 0.1114, 0.2411, 0.8675], ["S", "4a", 0.1511, 0.0336, 0.2304]], "relaxed_in": "r²SCAN+rVV10", "starting_structure": "a measured one from the Crystallography Open Database"}, "values": {"mean_charges_e": {"Rb": 0.85, "Pb": 1.15, "P": 1.61, "S": -0.9}, "mean_basin_volumes_Å3": {"Rb": 28.7, "Pb": 23.6, "P": 9.8, "S": 30.8}}, "ground_state": {"method": "r²SCAN+rVV10", "program": "our DFT code", "energy_above_hull_meV_per_atom": 0, "magnetic_order": "none"}, "run_times": {"this_property": ["Our DFT code, r²SCAN+rVV10 single point with Bader charges (28 atoms, 60 k-points): 27 s on 16 vCPUs (AMD EPYC)."]}}